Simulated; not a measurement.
{"formula": "C4H4BaO6", "space_group": "P2_1/c", "property": "refractive index and optical absorption", "method": {"name": "r²SCAN+rVV10 by independent particles, moved to HSE06's gap, without excitons, local fields, phonons or spin–orbit coupling", "program": "dft", "known_error": "In our tests on 54 crystals with direct gaps over 1.2 eV, it missed the refractive index measured below the gap by 3% on average, while Abbe numbers were about a quarter too high, and absorption near the edge was often only half the measured."}, "notes": ["The onsets share the error of HSE06's gap. In our tests on 19 crystals other than halides to which it gave over 6 eV, HSE06 missed the measured gap, mostly an edge of absorption, by 0.65 eV on average, and was usually too narrow.", "Coordinates of k are in the reciprocal axes of the conventional cell.", "The remaining notes are on the crystal's structure and ground state.", "The gap in r²SCAN+rVV10 is typically 20 to 30% too narrow, by our tests."], "values": {"refractive_index_at_long_wavelengths": 1.67, "electronic_permittivity": 2.78, "refractive_index_at_589_nm": 1.68, "refractive_index_at_589_nm_by_polarisation": {"at 25° from a": 1.65, "along b": 1.68, "at 23° from c": 1.72}, "birefringence_at_long_wavelengths": 0.06, "birefringence_at_589_nm": 0.063, "abbe_number": 62, "onset_of_direct_absorption_at_1_per_μm_eV": 6.51, "onset_above_band_gap_eV": 0.15, "onset_of_direct_absorption_at_10_per_μm_eV": 7.23, "direct_absorption_at_589_nm_per_μm": 0, "efficiency_of_an_ideal_solar_cell_0.5_μm_thick_by_direct_absorption_percent": 0.0}, "structure": {"cell": {"a": 8.138, "b": 10.184, "c": 7.183, "beta": 91.93}, "sites": [["Ba", "4e", 0.2401, 0.1159, 0.4104], ["H", "4e", 0.1109, 0.6353, 0.4238], ["H", "4e", 0.1678, 0.6528, 0.0657], ["H", "4e", 0.3991, 0.5862, 0.4774], ["H", "4e", 0.461, 0.0589, 0.7498], ["C", "4e", 0.1557, 0.0702, 0.8778], ["C", "4e", 0.1738, 0.5744, 0.3226], ["C", "4e", 0.3565, 0.6076, 0.3339], ["C", "4e", 0.3905, 0.7462, 0.8071], ["O", "4e", 0.103, 0.5929, 0.141], ["O", "4e", 0.1076, 0.151, 0.7557], ["O", "4e", 0.1991, 0.1001, 0.0422], ["O", "4e", 0.2893, 0.6654, 0.8659], ["O", "4e", 0.4457, 0.5335, 0.2045], ["O", "4e", 0.4756, 0.2158, 0.768]], "relaxed_in": "r²SCAN+rVV10", "starting_structure": "a measured one from the Crystallography Open Database"}, "ground_state": {"method": "r²SCAN+rVV10", "program": "dft", "energy_above_hull_meV_per_atom": 128, "magnetic_order": "none"}, "notes_on_the_results": {"notes": ["Every transition is moved up by 1.32 eV, which makes the least direct gap 6.39 eV, as in HSE06. The band gap in HSE06 is 6.36 eV, and without phonons nothing is absorbed between the two.", "The transition across r²SCAN+rVV10's least direct gap, at a point near k = (0.27, 0.22, −0.04), is weak: its Kane energy 2|p|²/m is 0.01 eV, as a mean over polarisations. The first transition at that point whose mean Kane energy is 1 eV or more lies 1.02 eV higher.", "Some polarisation reaches 1 per μm at 6.48 eV, and at 6.62 eV all of them do, a spread of 0.14 eV. The first polarisation lies along b and the last at 38° from a, 90° apart.", "Up to 13 eV, the mean ε₂, smoothed by 0.1 eV, has peaks of 3.3 at 8.1 eV and 2.9 at 11.2 eV."]}, "run_times": {"this_property": ["HSE06 single point with band energies (60 atoms, 12 k-points, bands at 8 k-points): 54 s on 16 vCPUs (AMD EPYC).", "r²SCAN+rVV10 single point with independent-particle optics (60 atoms, 36 k-points, 297 bands, k·p interpolation between the k-points): 49 s on 16 vCPUs (AMD EPYC).", "r²SCAN+rVV10 single point with independent-particle optics (60 atoms, 36 k-points, 1 k-point for the optics, 118 empty bands): 31 s on 16 vCPUs (AMD EPYC).", "Together these used 36 vCPU-minutes."]}}